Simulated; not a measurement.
{"formula": "PtInF6", "space_group": "P-1", "property": "altermagnetism and spin splitting", "method": {"name": "r²SCAN", "program": "dft", "known_error": "Its classing of a given order agreed with a second analysis for all 137 antiferromagnets in our tests, so it is as sure as the calculated order and structure."}, "notes": ["In the calculated order, spins are opposed in all of the Pt–Pt pairs at 5.02 Å and in none at 5.11 Å. The real crystal's pattern can be another.", "The values leave out spin–orbit coupling.", "The remaining notes are on the crystal's structure and ground state.", "With spin–orbit coupling a gap in r²SCAN is usually too narrow, so it needn't be nearer the real one than the gap without.", "The magnetic orders were compared without spin–orbit coupling, which is strong on Pt, and can change which is lowest.", "r²SCAN can choose the wrong magnetic order, or give one to a crystal that really has none."], "caution": "The crystal's structure or ground state is in some doubt; see the notes after the results.", "values": {"is_altermagnet": false, "largest_spin_moment_within_a_sphere_μB": 0.55}, "structure": {"cell": {"a": 5.022, "b": 5.111, "c": 5.601, "alpha": 89.51, "beta": 64.25, "gamma": 62.04}, "sites": [["Pt", "1a", 0, 0, 0], ["In", "1g", 0, 0.5, 0.5], ["F", "2i", 0.1462, 0.0969, 0.2463], ["F", "2i", 0.1668, 0.2333, 0.7544], ["F", "2i", 0.4807, 0.4216, 0.2618]], "relaxed_in": "r²SCAN", "starting_structure": "a calculated one from the Alexandria database"}, "ground_state": {"method": "r²SCAN", "program": "dft", "energy_above_hull_meV_per_atom": 71, "magnetic_order": "antiferromagnetic"}, "notes_on_the_results": {"notes": ["It isn't an altermagnet, since a translation takes one spin's atoms to the other's, which makes the two spins' bands the same at every k-point. None of the orders that were searched is one.", "The remaining notes are on the crystal's structure and ground state.", "Without a U, the gap in r²SCAN of a compound with moments on an open d shell can be several times too narrow."]}}